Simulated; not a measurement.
{"formula": "LiSbF4", "space_group": "P2_13", "property": "effective masses", "method": {"name": "r²SCAN without spin–orbit coupling or phonons, as the bare bands' conductivity masses, averaged over each edge's carriers at 300 K", "program": "The DFT code and BoltzTraP2 26.3.1"}, "notes": ["The distance to the next band is the least at one k-point, among the states within 0.1 eV of the edge.", "Spin–orbit coupling on its heavy atoms can change the masses markedly.", "Coordinates of k are in the reciprocal axes of the conventional cell.", "The remaining notes are on the crystal's structure and ground state.", "The gap of a halide in r²SCAN is typically 25 to 35% too narrow, by our tests."], "caution": "Some of these results are doubtful; see the notes after them.", "structure": {"cell": {"a": 6.845}, "sites": [["Li", "4a", 0.0837, 0.0837, 0.0837], ["Sb", "4a", 0.3999, 0.3999, 0.3999], ["F", "4a", 0.928, 0.928, 0.928], ["F", "12b", 0.039, 0.6252, 0.1806]], "relaxed_in": "r²SCAN", "starting_structure": "a calculated one from the Materials Project"}, "values": {"electron_mass_mₑ": 3.1, "electron_density_of_states_mass_mₑ": 9.1, "effective_density_of_conduction_states_at_300_K_per_cm3": 6.9e+20, "conduction_bottom_at": "M", "distance_to_the_next_conduction_band_eV": 0.0, "hole_mass_mₑ": 10, "hole_density_of_states_mass_mₑ": 23, "effective_density_of_valence_states_at_300_K_per_cm3": 2.7e+21, "valence_top_at": "near k = (0.36, 0.01, 0.01)", "distance_to_the_next_valence_band_eV": 0.0}, "ground_state": {"method": "r²SCAN", "program": "dft", "energy_above_hull_meV_per_atom": 0, "magnetic_order": "none"}, "notes_on_the_results": {"notes": ["Two bands meet at the conduction bottom.", "The remaining notes are on the crystal's structure and ground state.", "Learned potentials relaxed some other structures of this formula and put them higher, and DFT didn't calculate them, so one may still be lower."], "on_the_method": {"known_error": "We have no test on bands as narrow as its electrons' and holes', whose masses depend strongly on the functional, and whose real carriers often hop as small polarons."}}, "run_times": {"this_property": ["r²SCAN single point with band energies, 3 runs (24 atoms, 32 k-points): from 9 s (bands at 1 k-point) to 44 s (bands at 22 k-points) on 4 vCPUs (AMD EPYC), summing to 65 s.", "r²SCAN single point with band energies, 4 runs (24 atoms, 32 k-points): from 11 s (bands at 37 k-points) to 62 s (bands at 320 k-points) on 16 vCPUs (AMD EPYC), summing to 2.6 min.", "BoltzTraP2, band interpolation and Boltzmann transport (24 atoms, 8 bands, 162 irreducible k-points): 9 s on 4 vCPUs (AMD EPYC).", "Together these used 47 vCPU-minutes."]}}